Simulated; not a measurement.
{"formula": "HfTi5N6", "space_group": "C2/m", "property": "electric field gradients and quadrupole couplings", "method": {"name": "r²SCAN", "program": "dft", "known_error": "In our tests on 74 crystals, 83 quadrupole couplings of various elements lay typically 10% from the measured ones, and within 25% four times in five, though small ones can be far off."}, "notes": ["The gradients are for atoms at rest. Vzz is the tensor's principal value of largest size. A coupling is the size of eQVzz/h, for the isotope's tabulated quadrupole moment Q (Stone, IAEA, INDC(NDS)-0833, 2021). A site's number counts its element's sites in the structure's order.", "Spin–orbit coupling is left out, which can move the gradients at and beside Hf. In our tests it moved some heavy elements' by next to nothing, and Bi's in Bi₂Se₃ by over half."], "caution": "Some of these results are doubtful; see the notes after them.", "values": {"sites": {"Hf": {"Vzz_1e21_V_per_m2": -1.18, "asymmetry": 0.03, "isotope": "177Hf", "quadrupole_coupling_size_MHz": 96.2, "highest_NQR_line_MHz": 20.6}, "Ti1": {"Vzz_1e21_V_per_m2": -1.06, "asymmetry": 0.18, "isotope": "49Ti", "quadrupole_coupling_size_MHz": 6.32, "highest_NQR_line_MHz": 1.35}, "Ti2": {"Vzz_1e21_V_per_m2": -0.17, "asymmetry": 0.43, "isotope": "49Ti", "quadrupole_coupling_size_MHz": 1.04, "highest_NQR_line_MHz": 0.219}, "Ti3": {"Vzz_1e21_V_per_m2": 0.3, "asymmetry": 0.39, "isotope": "49Ti", "quadrupole_coupling_size_MHz": 1.8, "highest_NQR_line_MHz": 0.379}, "N1": {"Vzz_1e21_V_per_m2": -1.05, "asymmetry": 0.06, "Vzz_axis": "along its bonds to Hf and Ti", "isotope": "14N", "quadrupole_coupling_size_MHz": 0.52, "highest_NQR_line_MHz": 0.398}, "N2": {"Vzz_1e21_V_per_m2": -0.82, "asymmetry": 0.08, "Vzz_axis": "along its bonds to Hf and Ti", "isotope": "14N", "quadrupole_coupling_size_MHz": 0.403, "highest_NQR_line_MHz": 0.31}}}, "structure": {"cell": {"a": 5.255, "b": 9.113, "c": 5.251, "beta": 109.39}, "sites": [["Hf", "2a", 0, 0, 0], ["Ti", "2d", 0, 0.5, 0.5], ["Ti", "4g", 0, 0.332, 0], ["Ti", "4h", 0, 0.1707, 0.5], ["N", "4i", 0.2544, 0, 0.7467], ["N", "8j", 0.2462, 0.3312, 0.7457]], "relaxed_in": "r²SCAN", "starting_structure": "a calculated one from the Alexandria database"}, "ground_state": {"method": "r²SCAN", "program": "dft", "energy_above_hull_meV_per_atom": 21, "magnetic_order": "none"}, "notes_on_the_results": {"notes": ["By Löwdin's projections, N1's p orbital along the axis of Vzz holds 1.46 electrons, and the two across it 1.43 each on average; N2's p orbital along the axis of Vzz holds 1.45 electrons, and the two across it 1.43 each on average. These counts move charge from anions to cations, so they compare only between sites with like neighbours, and to about 0.03 electron. In our tests an imbalance of under 0.2 electron followed the gradient poorly.", "At Hf, Ti1, Ti2 and Ti3, a coarser mesh of k-points may change the gradient by up to a quarter, or by 0.04 × 10²¹ V/m² where it is small."]}, "run_times": {"this_property": ["r²SCAN single point with electric field gradients, 2 runs (12 atoms): 13 s (768 k-points) and 23 s (12×12×12 k-mesh) on 16 vCPUs (AMD EPYC).", "r²SCAN single point (12 atoms, 768 k-points): 13 s on 16 vCPUs (AMD EPYC).", "Together these used 13 vCPU-minutes."]}}